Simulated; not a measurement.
{"formula": "Cs2LiVS4", "space_group": "Fddd", "property": "lattice thermal conductivity", "of": {"temperature_K": 600}, "method": {"name": "the phonons' Boltzmann equation with three-phonon, four-phonon and isotope scattering, and wave-like tunnelling between branches, on forces from r²SCAN+rVV10", "program": "The DFT code, phono3py 4.13 and FourPhonon 1.3, with our own scripts for the force constants", "known_error": "In our tests near 300 K, some in PBEsol, crystals that were too anharmonic for this method or had imaginary modes came out at 0.3 to 4 times the measured value."}, "notes": ["Wavevectors q are in the reciprocal axes of the conventional cell.", "The remaining notes are on the crystal's structure and ground state.", "The gap in r²SCAN+rVV10 is typically 20 to 30% too narrow, by our tests."], "caution": "Some of these results are doubtful; see the notes after them.", "values": {"conductivity_W_per_m_K": null}, "structure": {"origin_choice": 2, "cell": {"a": 5.831, "b": 13.601, "c": 24.207}, "sites": [["Cs", "16g", 0.125, 0.125, 0.4475], ["Li", "8a", 0.125, 0.125, 0.125], ["V", "8b", 0.125, 0.125, 0.625], ["S", "32h", 0.0921, 0.2847, 0.9257]], "relaxed_in": "r²SCAN+rVV10", "starting_structure": "a measured one from the Crystallography Open Database"}, "ground_state": {"method": "r²SCAN+rVV10", "program": "dft", "energy_above_hull_meV_per_atom": 0, "magnetic_order": "none"}, "notes_on_the_results": {"notes": ["The conductivity isn't settled, since at 600 K the calculated widths of its phonons are on average 12.1% of their frequencies, and we trust this perturbation theory only up to 8%. Without four-phonon scattering, whose calculated rates are unsure once they are so high, the mean width would be 5.1%. The fitted force constants give no imaginary phonon.", "The solution itself came to 0.35 W/(m K), as a mean over directions. That and the figures below may be far off, and count as no values. In our tests, crystals that were too anharmonic mostly came out at 0.4 to 0.9 times their measured conductivities, but CuI at 4 times. The force constants were fitted to the forces in 86 randomly displaced supercells, with Born charges found by perturbation theory with r²SCAN.", "By direction, the solution came to 0.50 W/(m K) along a, 0.26 along b and 0.28 along c.", "The heat capacity is 1.34 MJ/(m³ K). In displacements as large as classical thermal motion's, the cubic forces are 29% of the harmonic ones. The strongest bonds set that figure, which says little of a loosely held atom. Over all the modes, most of which carry little heat, the phonons' widths are on average 12.1% of their frequencies, and would be 5.1% without four-phonon scattering. Four-phonon collisions make 37% of the scattering of those that carry the heat.", "Half of the heat is carried by phonons below 34 cm⁻¹, and nine tenths below 226, in a spectrum that reaches 527 and whose widest gap runs from 247 to 320. Half is carried by free paths of over 1.8 nm, in modes that hold 2.2% of the heat capacity. Half is carried by phonons that are faster than 1.4 km/s, and half by those that live longer than 1.5 ps. These medians follow whichever modes still carry the heat, so more scattering can raise them.", "By frequency, in steps of 50 cm⁻¹ from zero, the shares of the heat are 59, 16, 9, 2, 5, 0, 0, 0, 1 and 5%, with 3% above 500. By branch, counted from the lowest at each wavevector, the first 6 carry 19, 13, 8, 10, 3 and 1%, and the other 42 together 46%.", "These are the 8 modes with the largest shares of the heat on this mesh of 540 wavevectors, each with its number of equivalent wavevectors, its frequency, speed and lifetime, and their joint share: branch 2 at q = (1/9, 0, 1/3), ×4, 15 cm⁻¹, 2.3 km/s, 9.8 ps, 2.9%; branch 3 at q = (0, 0, 1/3), ×2, 14 cm⁻¹, 3.0 km/s, 12 ps, 2.5%; branch 4 at q = (1/9, 0, 0), ×2, 23 cm⁻¹, 3.2 km/s, 5.9 ps, 2.2%; branch 1 at q = (0, 1/5, 1/3), ×4, 10 cm⁻¹, 1.4 km/s, 22 ps, 2.0%; branch 1 at q = (1/9, 1/5, 0), ×4, 11 cm⁻¹, 1.6 km/s, 14 ps, 1.9%; branch 2 at q = (1/9, 1/5, 1/3), ×8, 18 cm⁻¹, 1.9 km/s, 5.6 ps, 1.8%; branch 4 at q = (1/9, 1/5, 0), ×4, 27 cm⁻¹, 2.9 km/s, 3.9 ps, 1.7%; branch 1 at q = (0, 1/5, 0), ×2, 7 cm⁻¹, 1.4 km/s, 33 ps, 1.7%. The modes nearest Γ also stand for the longer waves that the mesh misses, so their shares, and those of the lowest frequencies, depend on the mesh. The four-phonon rates are sampled at random, so the lifetime and share of a mode that is scattered mostly that way can be far off.", "It would be 47% higher without four-phonon scattering, 1% higher with one isotope of each element, and 1% higher by relaxation times. Tunnelling between modes gives 41% of it, or 0.14 W/(m K), which is left out of the shares of the heat above. Our own correction for the longest sound waves, which phono3py's mesh samples poorly, gives 6% of the conductivity. In grains of 100 nm, whose walls scatter every phonon, it is 0.33 W/(m K), or 94% as much. That includes 0.14 W/(m K) of tunnelling, which was calculated again with the walls' scattering added to the modes' widths. Of the heat in those grains, tunnelling aside, half is carried below 42 cm⁻¹ and nine tenths below 227, and the lowest three branches carry 36%. With tunnelling, the conductivity within such a grain is 0.49 W/(m K) along a, 0.25 along b and 0.26 along c. Tunnelling isn't calculated again for the mean values without four-phonon scattering and with one isotope of each element, but is held at 0.14 W/(m K).", "By the fitted force constants, the lowest optical mode at Γ is 14 cm⁻¹, with 80% of its kinetic energy on Cs and 18% on S; and the lowest mode of the waves that double the cell, at the zone-boundary point q = (0, 0, 1), is 13 cm⁻¹, with 61% of its kinetic energy on Cs, 27% on S and 11% on V. Under 40 cm⁻¹ the fit can be off by tens of cm⁻¹, and can hide a weak instability. A mode can be low because its atoms are heavy, so these shares needn't show which atom is held most loosely.", "At 600 K its phonons are strongly damped. Heat then also shifts their frequencies, which is left out, and can change the value by a third or more.", "A separate calculation of its harmonic spectrum, by frozen waves, found no imaginary mode at its own wavevectors."]}, "run_times": {"this_property": ["Drawing of randomly displaced supercells: 1 s on 4 vCPUs (Intel Xeon).", "r²SCAN+rVV10 single point, 90 runs: from 10 s (48 atoms, 2×2×2 k-mesh) to 34 s (80 atoms, 12 k-points) on 16 vCPUs (AMD EPYC), summing to 26 min.", "r²SCAN DFPT permittivity and Born charges with their ground state (16 atoms, 40 k-points, further k-points of its own for the field's response): 20 s on 16 vCPUs (AMD EPYC).", "phono3py and FourPhonon, phonon Boltzmann transport with three-phonon scattering and randomly sampled four-phonon processes, after a fit of force constants to given forces (16 atoms, 540 three-phonon q-points): 6.2 min on 16 vCPUs (AMD EPYC).", "Together these used 8.8 vCPU-hours."]}}